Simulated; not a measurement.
{"title": "H₂O breaking the Si–N back bond of (*N)₂Si(OH)₂, with NH₃ as the proton's relay, on β-Si₃N₄(0001) with 6.0 NH₂ and 6.0 NH per nm² (after 1 H₂O)", "sort": "cleavage of a back bond", "process": "chemical etching, by neutral molecules or atoms in a vacuum, with no ions, light or solvent", "equation": "(*N)₂Si(OH)₂ + H₂O(g) + NH₃(g) → (*N)Si(OH)₃ + *NH + NH₃(g)", "notation": "A star marks an atom that is bound to the rest of the solid, a dot a dangling bond, and (g) one molecule or atom in the gas.", "surface": "β-Si₃N₄(0001) with 6.0 NH₂ and 6.0 NH per nm². On the reacting Si atom, OH took the place of NH₂. The surface had already been through (*N)₂(*NH)Si(OH) + H₂O(g) → (*N)₂Si(OH)₂···*NH₂. Each earlier step gave the lowest such product that a search found, whatever its barrier. The reacting atom also has a dative bond to *NH₂, which the step's equation leaves out.", "molecules": ["H₂O, water", "NH₃, ammonia"], "series": [{"series": "A molecule breaks one of a surface atom's bonds (the etchant: H₂O; the surface: β-Si₃N₄(0001) with 6.0 NH₂ and 6.0 NH per nm²; the site: 1; the bond: to *N (a back bond); the atom's end groups: (OH)₂; the atom's bonds to the solid: 2; the earlier steps: 1 × H₂O)", "what_changes": "the proton's relay", "here": "NH₃"}, {"series": "A molecule breaks one of a surface atom's bonds (the etchant: H₂O; the proton's relay: NH₃; the atom's end groups: (OH)₂; the atom's bonds to the solid: 2; the earlier steps: 1 × H₂O; the kind of bond: one to the solid)", "what_changes": "the surface and its site, and where an atom has unlike bonds the one that breaks", "here": "β-Si₃N₄(0001) with 6.0 NH₂ and 6.0 NH per nm²; site 1; (*N)₂Si(OH)₂; bond to *N (a back bond)"}, {"series": "A molecule breaks one of a surface atom's bonds (the etchant: H₂O; the proton's relay: NH₃; the surface: β-Si₃N₄(0001) with 6.0 NH₂ and 6.0 NH per nm²; the site: 1; the atom's end groups at first: (OH); the kind of bond: one to the solid; the earlier steps' gas: H₂O)", "what_changes": "the number of earlier steps on that atom, and where an atom has unlike bonds the one that breaks", "here": "1, (*N)₂Si(OH)₂, bond to *N (a back bond)"}], "method": {"slab": "The slab was cut from the bulk crystal, with five atomic planes. Its lowest layers are held at the bulk's places, and their cut bonds are capped with H. Its top was annealed with the learned potential PET-MAD-S 1.6, and r²SCAN+rVV10 then chose among several forms. For this record DFT relaxed all but the 60 held atoms of the slab's 161 (Si₄₅N₆₈H₄₆O₂), in a periodic cell of 13.16 by 13.16 Å at 120° (1.50 nm²) that is 25 Å high.", "dft": "Plane-wave PAW DFT, with a cutoff of 540 eV (around which the plane waves fade out), the Γ point alone, Gaussian smearing of 0.01 eV and a dipole correction. Each gas is one molecule in a box, at the same cutoff. Structures were converged on r²SCAN+rVV10's own forces, to 0.03 eV/Å unless a doubt says otherwise, by our optimiser, in which a learned potential only chooses the next point. Each energy is then a single point with a search for lower electronic states, magnetic ones included. The values in HSE06-D3(BJ), rev-vdW-DF2, RPBE and ωB97M-V are such single points on r²SCAN+rVV10's structures, and not those methods' own minima or saddles. RPBE has no dispersion term, so can put a state that dispersion binds, as it does a large adsorbed molecule, far too high.", "search": "Paths were searched with the potential PET-MAD (PET-MAD-S 1.6, learned from r²SCAN without spin), with D3(BJ) added. From 2 choices of reacting atoms it relaxed 400 poses with the bonds half made, tried to climb from 42 of them to saddles, and drove the bonds from 78 other starts, and found 4 paths, repeats included. 5 of the lowest paths were then tried in DFT. The record gives one that runs downhill from the gas if there is one, and otherwise the lowest, preferring those without side reactions. Each saddle has a negative curvature in DFT, and was followed down on both sides. A lower path, or another reaction altogether, may exist. Any barrier between the gas and the path's start wasn't searched for in DFT. Beside those counts, a second search from 32 new starts, with another learned potential, offered DFT two further paths. The lowest product was also sought by a second search, from new starts. Adsorbed forms were then sought again, by 234 relaxations on PET-MAD, this time also keeping those in which a proton passes to a base. DFT relaxed none of the new forms.", "clusters": "A value “on a cluster” is the slab's in ωB97M-V, plus the named method's less ωB97M-V's on H19N5O3Si4, which is cut from each structure around the reacting atoms, with H on its 10 cut bonds. A gas is its own cluster. Those runs are the DFT code's, all-electron and scalar-relativistic, with the functionals in x2c-TZVPPall with added diffuse functions, and with no counterpoise correction. CCSD(T) is on restricted Hartree–Fock orbitals, with a frozen core and frozen natural orbitals, in x2c-TZVPPall, and MP2 adds the step to x2c-QZVPPall with diffuse functions, without extrapolating. Whatever the cluster leaves out, such as most of a molecule's binding by dispersion, stays the hybrid's. As a test of the cut, the change from r²SCAN+rVV10 to ωB97M-V in the reaction energy differs by 0.04 eV between cluster and slab, or 2% of that value. The lowest product has a cluster of its own, around its reacting atoms and any other changed bonds, which is cut from the surface before the step too. No test of that cut is given.", "zero_point_terms": "They are harmonic, from the vibrations of 19 atoms at and around the reacting bonds, with all the others held.", "warnings": "The optimiser's points go through the program's interface for dynamics, which can warn of a trajectory's energy whenever the search jumps to an unrelated structure. A real change of electronic state at a given structure shows against its single point, and is then listed as a doubt."}, "known_errors": ["Where 17 saddles from the same search were set against experiments, mostly for small molecules on silicon and metals, r²SCAN+rVV10's energy from the gas was off by 0.38 eV on average (70% of their mean size), and too low in 16. Against seven measured activation energies of eliminations from silanes, halodisilanes and germanes in the gas, r²SCAN+rVV10 with zero-point terms was off by 0.18 eV on average (8%), and missed our mark on the changes between like reactions (0.28 eV off, or about 100% of their mean size). On those molecules ωB97M-V (7%) and CCSD(T) (5%) met our marks. The highest step of one atom's removal didn't predict the measured activation energies of eight whole etches of Si and SiO₂, and missed our mark. Three of those, all by halogens or their atoms, had a stage for which no path to a stable product was found, and the other five were off by 0.8 eV on average (about 80%).", "In a random 44 steps with a whole barrier, a harder search from another seed moved that by a mean 0.04 eV (3%), and lowered no highest saddle by over 0.05 eV, but in two it found only a barrier 0.3 or 0.5 eV (5 or 48%) higher. Of eight with a partial or stray path, it lowered one by 1.05 eV (75% of those barriers' mean). Of 11 with no barrier, it gave a saddle in one. ", "Energies are electronic ones, extrapolated to no smearing, with no zero-point, thermal or entropy terms and no spin–orbit coupling. They hold for this slab and coverage, and the slab's size wasn't varied for this case.", "A lower adsorbed form may still lie nearby. ", "A surface that earlier steps prepared may not be in its lowest form. "], "doubts": ["The crystal's own narrow channels run straight through the slab, to its held back.", "Some of these results are doubtful; see the notes after them."], "reacting_bonds": {"mechanism_searched": "The reacting Si atom gains OH, and the N atom from which it parts gains H. The proton goes by way of NH₃, which takes it and gives up one of its own.", "site_and_mechanism": "by a relay", "bonds_to_form": ["Si85–O162", "N165–H163", "N79–H166"], "bonds_to_break": ["O162–H163", "N165–H166", "Si85–N79"]}, "outcome": "One saddle was found on the path.", "values": [{"quantity": "barrier, for a later part of the step"}, {"quantity": "saddle's energy from the gas, for a later part of the step"}, {"quantity": "reverse barrier, for a part of the step"}, {"quantity": "adsorption energy", "definition": "The energy of the adsorbed complex less that of the reactants apart. It's negative where the gas binds, before it reacts. Only places near the reacting sites were searched.", "eV": {"r²SCAN+rVV10": -1.02, "CCSD(T) on a cluster": -0.92, "HSE06-D3(BJ)": -0.97, "rev-vdW-DF2": -0.91, "RPBE": -0.23, "ωB97M-V": -0.93}, "agreement": "The slab's 4 methods with dispersion agree on the sign, and span 0.11 eV, or 11% of r²SCAN+rVV10's value. RPBE, without dispersion, has the same sign as r²SCAN+rVV10.", "zero_point_term_to_add_eV": {"r²SCAN+rVV10": 0.18}}, {"quantity": "reaction energy", "definition": "The energy of the products apart less that of the reactants apart. It's negative where the step releases energy. The surface after was relaxed from this path's end, and may not be in its lowest form.", "eV": {"r²SCAN+rVV10": -1.65, "CCSD(T) on a cluster": -1.56, "HSE06-D3(BJ)": -1.43, "rev-vdW-DF2": -1.49, "RPBE": -1.48, "ωB97M-V": -1.58}, "agreement": "The slab's 4 methods with dispersion agree on the sign, and span 0.22 eV, or 13% of r²SCAN+rVV10's value. RPBE, without dispersion, has the same sign as r²SCAN+rVV10.", "zero_point_term_to_add_eV": {"r²SCAN+rVV10": 0.07}}, {"quantity": "reaction energy to the lowest product found", "definition": "The same equation's energy, to the lowest product of a separate search over sites and conformers, which a learned potential proposed and DFT relaxed. No path to that product was calculated. This case's series take this value. Its route or site: by a relay. In it N79 is bonded to H166, Si43 and Si67; Si85 is bonded to O159, O162, O157 and N94; O162 is bonded to H164 and Si85; H166 is bonded to N79. The lowest product also has Si85–N99 parted, which its energy includes.", "eV": {"r²SCAN+rVV10": -1.68, "CCSD(T) on a cluster": -1.61, "HSE06-D3(BJ)": -1.47, "rev-vdW-DF2": -1.52, "RPBE": -1.49, "ωB97M-V": -1.64}, "agreement": "The slab's 4 methods with dispersion agree on the sign, and span 0.21 eV, or 12% of r²SCAN+rVV10's value. RPBE, without dispersion, has the same sign as r²SCAN+rVV10."}, {"quantity": "reaction energy before anything leaves", "definition": "The energy of the path's end less that of the reactants apart.", "eV": {"r²SCAN+rVV10": -2.03, "CCSD(T) on a cluster": -1.92, "HSE06-D3(BJ)": -1.8, "rev-vdW-DF2": -1.82, "RPBE": -1.47, "ωB97M-V": -1.95}, "agreement": "The slab's 4 methods with dispersion agree on the sign, and span 0.23 eV, or 11% of r²SCAN+rVV10's value. RPBE, without dispersion, has the same sign as r²SCAN+rVV10.", "zero_point_term_to_add_eV": {"r²SCAN+rVV10": 0.14}}, {"quantity": "desorption energy of what leaves", "definition": "The energy of the products apart less that of the path's end. It includes the surface's relaxation afterwards, and no barrier to it was searched for.", "eV": {"r²SCAN+rVV10": 0.38, "CCSD(T) on a cluster": 0.36, "HSE06-D3(BJ)": 0.37, "rev-vdW-DF2": 0.33, "RPBE": -0.01, "ωB97M-V": 0.36}, "agreement": "The slab's 4 methods with dispersion agree on the sign, and span 0.05 eV, or 13% of r²SCAN+rVV10's value.", "zero_point_term_to_add_eV": {"r²SCAN+rVV10": -0.07}}], "notes": ["No rate is given, since the barrier or the vibrations that were calculated don't support one."], "states": {"about": "All of these are r²SCAN+rVV10's, unless a key names another method. An atom's number is its place in the cell, and a bonded neighbour is any atom within about 1.3 times the sum of the covalent radii, which at a saddle can be a mere contact. Energies count from the surface before the step, with any arriving gas far away. An imaginary wavenumber is from DFT's curvature along a direction that the optimiser's model gave, so its size is a lower limit. Stiff vibrations are the harmonic ones above 1300 cm⁻¹, of the atoms around the reacting bonds alone. A slab's gap and edges are those of the whole thin slab at its k-points, surface states and underside included, so they aren't the material's own. Where a molecule has no bound empty level, its LUMO is a state of its box. The dipole is the whole cell's, and is positive where its positive end is on top.", "in_order": [{"state": "the surface before the step", "is": "a minimum", "lengths_Å": {"Si85–N79": 1.8}, "stiff_vibrations_per_cm": [1652, 3200, 3217, 3477, 3840], "bonded_neighbours_Å": {"N79": "Si67 1.72, Si43 1.74, Si85 1.80", "Si85": "O157 1.73, O159 1.75, N79 1.80, N94 1.83, N99 1.89"}, "bader_charges_e": {"N79": -2.39, "Si85": 3.25}, "gap_eV": {"r²SCAN+rVV10": 3.84, "HSE06-D3(BJ)": 4.34}, "band_edges_from_the_vacuum_eV": {"r²SCAN+rVV10": {"highest_filled": -4.41, "lowest_empty": -0.57}, "HSE06-D3(BJ)": {"highest_filled": -5.0, "lowest_empty": -0.67}}, "dipole_e_Å": 0.61}, {"state": "the first arriving gas", "is": "a molecule of H₂O", "lengths_Å": {"O162–H163": 0.96}, "stiff_vibrations_per_cm": [1642, 3811, 3913], "bonded_neighbours_Å": {"O162": "H163 0.96, H164 0.96", "H163": "O162 0.96"}, "bader_charges_e": {"O162": -1.13, "H163": 0.57}, "homo_lumo_gap_eV": {"r²SCAN+rVV10": 7.22, "HSE06-D3(BJ)": 7.97}}, {"state": "the second arriving gas", "is": "a molecule of NH₃", "lengths_Å": {"N165–H166": 1.01}, "stiff_vibrations_per_cm": [1670, 1671, 3475, 3593, 3593], "bonded_neighbours_Å": {"N165": "H167 1.01, H166 1.01, H168 1.01", "H166": "N165 1.01"}, "bader_charges_e": {"N165": -1.05, "H166": 0.35}, "homo_lumo_gap_eV": {"r²SCAN+rVV10": 6.23, "HSE06-D3(BJ)": 6.76}}, {"state": "the adsorbed complex", "is": "a minimum off the path, the lowest that was found with the gas whole, which may lie at another site", "energy_eV": -1.02, "lengths_Å": {"N165–H163": 3.59, "O162–H163": 0.98, "N165–H166": 1.02, "H164–N134": 1.88, "H163–N148": 2.01}, "bonded_neighbours_Å": {"N134": "H138 1.02, H136 1.02, Si87 1.75", "N148": "H151 1.01, H154 1.03, Si91 1.75", "O162": "H163 0.98, H164 0.98", "H163": "O162 0.98", "H164": "O162 0.98", "N165": "H167 1.01, H168 1.01, H166 1.02", "H166": "N165 1.02"}, "bader_charges_e": {"N134": -1.53, "N148": -1.59, "O162": -1.25, "H163": 0.59, "H164": 0.59, "N165": -1.11, "H166": 0.42, "sum over the atoms from the gas": -0.06}, "gap_eV": {"r²SCAN+rVV10": 3.94, "HSE06-D3(BJ)": 4.46}, "dipole_e_Å": 0.45}, {"state": "the path's start", "is": "a minimum", "energy_eV": 0.18, "lengths_Å": {"Si85–O162": 1.77, "N165–H163": 1.05, "N79–H166": 3.31, "O162–H163": 1.73, "N165–H166": 1.08, "Si85–N79": 3.5}, "other_bonds_since_the_reactants": "N79–H160 formed, and N99–H160 parted"}, {"state": "the saddle", "is": "a saddle", "energy_eV": 1.54, "lengths_Å": {"Si85–O162": 1.71, "N165–H163": 1.02, "N79–H166": 1.42, "O162–H163": 2.23, "N165–H166": 1.29, "Si85–N79": 3.65}, "angles_deg": {"H163–O162–Si85": 77, "N79–Si85–O162": 124, "O162–H163–N165": 135, "H166–N165–H163": 117, "N165–H166–N79": 161, "Si85–N79–H166": 45}, "imaginary_wavenumber_per_cm": 1235, "bonded_neighbours_Å": {"N79": "Si67 1.69, Si43 1.71", "Si85": "O157 1.67, O162 1.71, O159 1.74, N94 1.85, N99 1.99", "O162": "H164 0.96, Si85 1.71", "H163": "N165 1.02", "N165": "H167 1.01, H168 1.02, H163 1.02, H166 1.29", "H166": "N165 1.29"}, "bader_charges_e": {"N79": -2.19, "Si85": 3.26, "O162": -1.42, "H163": 0.42, "N165": -1.13, "H166": 0.51}, "gap_eV": {"r²SCAN+rVV10": 3.76, "HSE06-D3(BJ)": 4.32}, "dipole_e_Å": 0.38}, {"state": "the path's end", "is": "a minimum", "energy_eV": -2.03, "lengths_Å": {"Si85–O162": 1.63, "N165–H163": 1.02, "N79–H166": 1.02, "O162–H163": 2.55, "N165–H166": 5.08, "Si85–N79": 3.82}, "bonded_neighbours_Å": {"N79": "H166 1.02, Si43 1.70, Si67 1.70", "Si85": "O157 1.63, O162 1.63, O159 1.64, N94 1.77", "O162": "H164 0.98, Si85 1.63", "H163": "N165 1.02", "N165": "H167 1.01, H168 1.02, H163 1.02", "H166": "N79 1.02"}, "bader_charges_e": {"N79": -2.03, "Si85": 3.29, "O162": -1.49, "H163": 0.4, "N165": -1.11, "H166": 0.41}, "gap_eV": {"r²SCAN+rVV10": 4.06, "HSE06-D3(BJ)": 4.64}, "dipole_e_Å": 0.07, "other_bonds_since_the_reactants": "Si85–N99 parted"}, {"state": "the surface after the step", "is": "a minimum", "lengths_Å": {"Si85–O162": 1.63, "N79–H166": 1.02, "Si85–N79": 3.88}, "stiff_vibrations_per_cm": [1540, 3340, 3441, 3483, 3559, 3611, 3663], "bonded_neighbours_Å": {"N79": "H166 1.02, Si43 1.70, Si67 1.70", "Si85": "O162 1.63, O157 1.63, O159 1.64, N94 1.77", "O162": "H164 0.98, Si85 1.63", "H166": "N79 1.02"}, "bader_charges_e": {"N79": -2.03, "Si85": 3.29, "O162": -1.48, "H166": 0.41}, "gap_eV": {"r²SCAN+rVV10": 4.1, "HSE06-D3(BJ)": 4.67}, "band_edges_from_the_vacuum_eV": {"r²SCAN+rVV10": {"highest_filled": -5.16, "lowest_empty": -1.06}, "HSE06-D3(BJ)": {"highest_filled": -5.77, "lowest_empty": -1.09}}, "dipole_e_Å": 0.01, "other_bonds_since_the_reactants": "Si85–N99 parted"}, {"state": "the leaving gas", "is": "a molecule of NH₃", "lengths_Å": {"N165–H163": 1.01}, "stiff_vibrations_per_cm": [1669, 1671, 3473, 3593, 3594], "bonded_neighbours_Å": {"H163": "N165 1.01", "N165": "H167 1.01, H163 1.01, H168 1.01"}, "bader_charges_e": {"H163": 0.35, "N165": -1.05}, "homo_lumo_gap_eV": {"r²SCAN+rVV10": 6.23, "HSE06-D3(BJ)": 6.76}}]}, "structures": {"about": "Positions in Å of the reacting groups and the atoms that hold them, with the vacuum along +z. The minima and saddles are r²SCAN+rVV10's. The slab is periodic in its plane, so two bonded atoms may be printed a cell apart.", "the path's start": "Si43 1.51 2.21 10.09; Si67 2.71 -0.24 11.52; N79 2.08 1.33 11.42; Si85 0.92 2.69 14.43; N94 1.95 3.87 13.43; N99 -0.07 2.15 12.96; O157 -0.34 3.42 15.27; O159 0.86 1.01 14.88; H160 1.55 1.66 12.23; O162 2.09 2.83 15.77; H163 3.25 1.56 15.58; H164 2.57 3.66 15.75; N165 3.64 0.81 14.95; H166 4.02 1.37 14.10; H167 4.36 0.22 15.34; H168 2.82 0.28 14.64", "the saddle": "Si43 1.56 2.18 10.15; Si67 2.69 -0.25 11.50; N79 2.09 1.33 11.53; Si85 0.75 2.94 14.51; N94 1.89 3.92 13.44; N99 -0.02 2.06 12.90; O157 -0.67 3.76 14.81; O159 0.44 1.36 15.18; H160 0.85 1.74 12.35; O162 1.67 3.25 15.91; H163 2.99 1.88 14.74; H164 2.26 4.00 15.82; N165 2.83 1.12 14.08; H166 2.50 1.45 12.88; H167 3.70 0.60 13.96; H168 2.11 0.51 14.46", "the path's end": "Si43 1.50 2.21 10.09; Si67 2.70 -0.22 11.54; N79 2.00 1.33 11.46; Si85 2.04 2.83 14.98; N94 2.29 3.92 13.61; N99 -0.19 2.45 12.91; O157 0.54 2.93 15.62; O159 2.36 1.26 14.64; H160 0.38 1.63 13.06; O162 3.16 3.15 16.11; H163 4.23 0.84 16.21; H164 3.92 3.66 15.76; N165 4.82 0.01 16.14; H166 2.25 1.96 12.21; H167 5.00 -0.30 17.09; H168 4.24 -0.70 15.70"}, "notes_on_the_results": {"doubts": ["The path's start lies 1.20 eV above the adsorbed complex. No path up to it was converged, so a higher saddle may lie there.", "At the path's start N79–Si85 and O162–H163 parted already. No saddle was located for that, and one may lie higher.", "By the path's start, N99–H160 parted too. The equation doesn't show that, and the energies include it.", "By the path's end, Si85–N99 parted too. The equation doesn't show that, and the energies include it.", "Another proposed path, which might be lower, came to nothing in DFT. What stays took another site.", "One of the potential's lowest adsorbed complexes reacted as DFT relaxed it, by this step or another, so there may be a way with no barrier."]}, "run_times": ["relaxations with the learned potential PET-MAD and D3(BJ), 2 runs (158 to 161 atoms): 83 to 597 s each on 8 vCPUs (AMD EPYC, Intel Xeon).", "r²SCAN+rVV10 relaxation, with the learned potential PET-MAD choosing the steps, 21 runs (158 to 168 atoms): 31 to 353 s each on 16 vCPUs (AMD EPYC, AMD EPYC 9755, Intel Xeon).", "r²SCAN+rVV10 single point, with a search for lower electronic states, 24 runs (158 to 168 atoms): 57 to 197 s each on 16 vCPUs (AMD EPYC, Intel Xeon, Intel Xeon 6975P-C).", "search for the lowest product with the learned potential PET-MAD and D3(BJ), 5 runs (161 to 168 atoms): 407 to 1,193 s each on 16 vCPUs (AMD EPYC, Intel Xeon).", "r²SCAN+rVV10 relaxation of a molecule in the DFT code, with the learned potential PET-MAD choosing the steps, 5 runs (3 to 4 atoms): 9 to 91 s each on 8 vCPUs (AMD EPYC, Intel Xeon).", "r²SCAN+rVV10 single point of a molecule in the DFT code, with a search for lower electronic states, 5 runs (3 to 4 atoms): 13 to 45 s each on 8 vCPUs (AMD EPYC, Intel Xeon).", "search for the step's paths with the learned potential PET-MAD and D3(BJ), 2 runs (168 atoms): 15,539 to 26,722 s each on 16 vCPUs (AMD EPYC).", "starts for a second search with the learned potential PET-MAD and D3(BJ), 2 runs (168 atoms): 358 to 435 s each on 8 vCPUs (Intel Xeon).", "searches for saddles and their ends with a learned potential, and not DFT, 2 runs (168 atoms): 158 to 244 s each on one shared H100.", "single points on a second search's paths with the learned potential PET-MAD and D3(BJ), 2 runs (168 atoms): 358 to 398 s each on 4 vCPUs (AMD EPYC).", "r²SCAN+rVV10 search for saddles and their ends in the DFT code, with the learned potential PET-MAD choosing the steps, 2 runs (168 atoms): 3,796 to 4,479 s each on 16 vCPUs (AMD EPYC).", "first guesses at the step's saddles with the learned potential PET-MAD and D3(BJ) (164 atoms): 451 s on 16 vCPUs (AMD EPYC).", "relaxations with a learned potential, and not DFT (164 atoms): 75 s on one shared H100.", "checks of the proposed structures with the learned potential PET-MAD and D3(BJ) (164 atoms): 29 s on 8 vCPUs (AMD EPYC).", "rev-vdW-DF2 single point, with a search for lower electronic states, 4 runs (161 to 168 atoms): 39 to 155 s each on 16 vCPUs (AMD EPYC, Intel Xeon, Intel Xeon 6975P-C).", "RPBE single point, with a search for lower electronic states, 4 runs (161 to 168 atoms): 31 to 62 s each on 16 vCPUs (AMD EPYC, Intel Xeon).", "HSE06-D3(BJ) single point, with a search for lower electronic states (164 atoms): 654 s on 16 vCPUs (Intel Xeon).", "ωB97M-V single point, with a search for lower electronic states (164 atoms): 568 s on 16 vCPUs (AMD EPYC).", "rev-vdW-DF2 single point of a molecule in the DFT code, with a search for lower electronic states, 4 runs (3 to 4 atoms): 9 to 18 s each on 8 vCPUs (AMD EPYC, Intel Xeon).", "RPBE single point of a molecule in the DFT code, with a search for lower electronic states, 4 runs (3 to 4 atoms): 6 to 146 s each on 8 vCPUs (AMD EPYC, Intel Xeon).", "HSE06-D3(BJ) single point of a molecule in the DFT code, with a search for lower electronic states, 4 runs (3 to 4 atoms): 11 to 19 s each on 8 vCPUs (AMD EPYC, Intel Xeon).", "ωB97M-V single point of a molecule in the DFT code, with a search for lower electronic states, 4 runs (3 to 4 atoms): 30 to 273 s each on 8 vCPUs (AMD EPYC, Intel Xeon).", "HSE06-D3(BJ) single point, with a search for lower electronic states, 3 runs (161 to 168 atoms): 14 to 15 s each on one H100.", "ωB97M-V single point, with a search for lower electronic states, 3 runs (161 to 168 atoms): 26 to 27 s each on one H100.", "r²SCAN+rVV10 force constants by finite differences in the DFT code, 7 runs (161 to 168 atoms): 567 to 1,696 s each on 16 vCPUs (AMD EPYC, Intel Xeon, Intel Xeon 6975P-C).", "r²SCAN+rVV10 force constants by finite differences in the DFT code, 4 runs (3 to 4 atoms): 32 to 280 s each on 8 vCPUs (AMD EPYC, Intel Xeon).", "rev-vdW-DF2 single points on 4 structures in the DFT code, with a search for lower electronic states (168 atoms): 446 s on 16 vCPUs (Intel Xeon).", "RPBE single points on 4 structures in the DFT code, with a search for lower electronic states (168 atoms): 277 s on 16 vCPUs (Intel Xeon).", "HSE06-D3(BJ) single points on 4 structures in the DFT code, with a search for lower electronic states (168 atoms): 63 s on one H100.", "ωB97M-V single points on 4 structures in the DFT code, with a search for lower electronic states (168 atoms): 114 s on one H100.", "search for adsorbed complexes with the learned potential PET-MAD and D3(BJ), 2 runs (168 atoms): 1,280 to 1,417 s each on 16 vCPUs (AMD EPYC, Intel Xeon).", "single points of a molecule or a capped cluster in HSE06-D3(BJ), ωB97M-V, r²SCAN+rVV10, in a triple-zeta basis, in the DFT code, 9 runs (3 to 31 atoms): 2 to 182 s each on 8 vCPUs (AMD EPYC, Intel Xeon).", "CCSD(T) of a molecule or a capped cluster in a triple-zeta basis, with MP2 in a quadruple-zeta one, in the DFT code, 6 runs (24 to 31 atoms): 118 to 496 s each on 32 vCPUs (AMD EPYC, Intel Xeon).", "CCSD(T) of a molecule or a capped cluster in a triple-zeta basis, with MP2 in a quadruple-zeta one, in the DFT code, 3 runs (3 to 4 atoms): 3 to 6 s each on 8 vCPUs (AMD EPYC, Intel Xeon)."]}